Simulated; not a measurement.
{"formula": "YScZn", "space_group": "I4mm", "property": "orbital make-up of the electronic states", "method": {"name": "r²SCAN, with Löwdin's projections of the states", "program": "our DFT code", "known_error": "In our tests on 61 crystals, our DFT code and VASP agreed within 0.05 eV on a centre and 1 point on a share nine times in ten, but another choice of orbitals often changes a share by 10 to 60% of itself, and typically moves a centre by 0.1 eV, or by 0.3 for an early metal's d and 0.7 for a metal's p."}, "notes": ["Our DFT code projects the states on free atoms' orbitals, made orthogonal by Löwdin's method, and our own script averages over energy, so counts and shares are approximate.", "A shell's centre is the mean energy of the middle 80% of its filled states, over all its element's atoms, and its marks are the means around their 10% and 90% points. Its count includes its share of the bonds, so a formally empty shell has one too.", "In our tests against measurement (in arXiv:1505.05245 and arXiv:2007.11150), r²SCAN put the d states of Zn and Cd 1.6 to 3.2 eV too high.", "Energies are from the Fermi level, and states are counted down to −17 eV. A shell may have gaps between its marks, so its centre is a mean and needn't be a level. Weight in a distant band can pull a mark far out, and the centre too.", "Densities of states are of both spins, and are converged to about 5%, except beside narrow peaks and in dips. Those at the Fermi level are averaged over about 0.1 eV, so beside a steep edge they take in its tail.", "The rest of the states lies in shells that aren't named, such as most elements' outer s, or in no orbital, as between the atoms. Most metals' empty p shells aren't projected on, so their neighbours' counts and shares take in part of that weight.", "The d shells of Y and Sc are wide enough to take in part of the neighbours' states, so their weight in the filled states and at the Fermi level can be too high."], "caution": "The crystal's structure or ground state is in some doubt; see the notes after the results.", "structure": {"cell": {"a": 3.447, "c": 11.848}, "sites": [["Y", "2a", 0, 0, 0], ["Sc", "2a", 0, 0, 0.2897], ["Zn", "2a", 0, 0, 0.6623]], "relaxed_in": "r²SCAN", "starting_structure": "a calculated one from the Alexandria database"}, "values": {"filled_shells": {"Y 4d": {"electrons_per_atom": 2.4, "centre_eV": -1.3, "lower_mark_eV": -3.8, "upper_mark_eV": -0.2}, "Sc 3d": {"electrons_per_atom": 1.9, "centre_eV": -1.11, "lower_mark_eV": -3.5, "upper_mark_eV": -0.2}, "Zn 3d": {"electrons_per_atom": 9.9, "centre_eV": -7.2, "lower_mark_eV": -7.3, "upper_mark_eV": -7.1}}, "states_at_the_fermi_level_per_eV_per_atom": 0.83, "mean_states_per_eV_per_atom_in_ranges_from_the_fermi_level": {"−1.5 to 0 eV": 0.87, "−0.3 to 0 eV": 0.92, "0 to 0.3 eV": 0.79, "0 to 1.5 eV": 0.95}, "shares_at_the_fermi_level_percent": {"Sc 3d": 43, "Y 4d": 39, "Zn 3d": 1, "the rest": 17}, "states_at_the_fermi_level_per_eV_per_atom_of_its_element": {"Y 4d": 0.98, "Sc 3d": 1.07, "Zn 3d": 0.013}}, "ground_state": {"method": "r²SCAN", "program": "our DFT code", "energy_above_hull_meV_per_atom": 57, "magnetic_order": "antiferromagnetic"}, "notes_on_the_results": {"notes": ["Within 1.5 eV of the Fermi level the density of states, per eV and atom and averaged over about 0.1 eV, is highest (1.41) at the upper end of that range. Within 1.5 eV of the Fermi level it is lowest (0.61) at −0.65 eV.", "The remaining notes are on the crystal's structure and ground state.", "Another structure of this formula, one from OQMD in space group Pnma, lies 53 meV per atom below the crystal.", "DFT often gives a metal weak moments that the real one lacks, so this one's may not be real."]}, "run_times": {"this_property": ["Our DFT code, r²SCAN single point with density of states, 2 runs (6 atoms, 726 k-points, 4,000-point k-mesh for the density of states, spin-polarised): 84 to 91 s each on 16 vCPUs (AMD EPYC)."]}}